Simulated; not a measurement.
{"formula": "NaLa2SbO6", "space_group": "R-3", "property": "orbital make-up of the electronic states", "method": {"name": "r²SCAN, with Löwdin's projections of the states", "program": "our DFT code", "known_error": "In our tests on 61 crystals, our DFT code and VASP agreed within 0.05 eV on a centre and 1 point on a share nine times in ten, but another choice of orbitals often changes a share by 10 to 60% of itself, and typically moves a centre by 0.1 eV, or by 0.3 for an early metal's d and 0.7 for a metal's p."}, "notes": ["Our DFT code projects the states on free atoms' orbitals, made orthogonal by Löwdin's method, and our own script averages over energy, so counts and shares are approximate.", "A shell's centre is the mean energy of the middle 80% of its filled states, over all its element's atoms, and its marks are the means around their 10% and 90% points. Its count includes its share of the bonds, so a formally empty shell has one too.", "What a shell has below the lowest energy that is counted, as in the 2s bands of N, O and F, is left out, so its count can be short.", "Energies are from the valence-band top, and states are counted down to −12 eV, or −17 for Sb 5s. A shell may have gaps between its marks, so its centre is a mean and needn't be a level. Weight in a distant band can pull a mark far out, and the centre too.", "The shares of the highest filled and the lowest empty state are means over any states that are degenerate with them. Those within 0.3 eV can differ, since a flatter band nearby can outweigh that state.", "The rest of the states lies in shells that aren't named, such as most elements' outer s, or in no orbital, as between the atoms. At the lowest empty state it is so large that the named shells are a poor description. Most metals' empty p shells aren't projected on, so their neighbours' counts and shares take in part of that weight.", "The d shell of La is wide enough to take in part of the neighbours' states, so its weight in the filled states can be too high.", "The f shell of La is empty in the free atom, so its count is mixed in from other states, and its weight in the filled states depends much on the projection.", "r²SCAN puts the empty f levels of La too low, so their share of the lowest empty states can be too high.", "These states are calculated without spin–orbit coupling, which would split Sb 5p.", "The remaining notes are on the crystal's structure and ground state.", "The gap in r²SCAN is typically 20 to 30% too narrow, by our tests."], "structure": {"cell": {"a": 5.875, "c": 13.801}, "sites": [["Na", "3a", 0, 0, 0], ["La", "6c", 0, 0, 0.2571], ["Sb", "3b", 0, 0, 0.5], ["O", "18f", 0.0499, 0.2967, 0.583]], "relaxed_in": "r²SCAN", "starting_structure": "a calculated one from the Alexandria database"}, "values": {"filled_shells": {"La 5d": {"electrons_per_atom": 1.1, "centre_eV": -2.09, "lower_mark_eV": -4.1, "upper_mark_eV": -0.8}, "La 4f": {"electrons_per_atom": 0.2, "centre_eV": -1.35, "lower_mark_eV": -3.5, "upper_mark_eV": -0.5}, "Sb 5s": {"electrons_per_atom": 0.7, "centre_eV": -7.0, "lower_mark_eV": -8.9, "upper_mark_eV": -6.9}, "Sb 5p": {"electrons_per_atom": 1.0, "centre_eV": -3.92, "lower_mark_eV": -4.3, "upper_mark_eV": -3.3}, "O 2p": {"electrons_per_atom": 4.9, "centre_eV": -1.65, "lower_mark_eV": -4.1, "upper_mark_eV": -0.5}}, "shares_within_0.3_eV_of_the_valence_band_top_percent": {"O 2p": 93, "La 5d": 2, "La 4f": 1, "the rest": 3}, "shares_within_0.3_eV_of_the_conduction_band_bottom_percent": {"La 4f": 37, "Sb 5s": 15, "O 2p": 14, "La 5d": 7, "the rest": 27}, "shares_of_the_highest_filled_state_percent": {"O 2p": 94, "La 5d": 2, "La 4f": 1, "the rest": 3}, "shares_of_the_lowest_empty_state_percent": {"La 4f": 19, "Sb 5s": 17, "O 2p": 16, "La 5d": 1, "the rest": 47}}, "ground_state": {"method": "r²SCAN", "program": "our DFT code", "energy_above_hull_meV_per_atom": 30, "magnetic_order": "none"}, "notes_on_the_results": {"notes": ["The remaining notes are on the crystal's structure and ground state.", "The crystal lies 30 meV per atom above another structure of this formula, one from our own calculations in space group P2_1/c."]}, "run_times": {"this_property": ["Our DFT code, r²SCAN single point with density of states (10 atoms, 6×6×6 k-mesh, 12×12×12 k-mesh for the density of states): 11 s on 16 vCPUs (Intel Xeon)."]}}